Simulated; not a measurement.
{"film": "amorphous InGaZnO₄ (cooled at 270 K/ps)", "defect": "one H in an oxygen vacancy", "method": "Plane-wave PAW DFT in VASP 6.6.1, with the potentials In_d, Ga_d_GW, Zn, O and H, at 450 eV, in a periodic amorphous cell of about 72 metal atoms, made self-consistent at the one k-point (¼, ¼, ¼). Each run begins with a rough one in PBEsol, which in a charged cell gives a BRMIX warning, as it starts from neutral atoms. Every run is a single point at a structure that r²SCAN relaxed in our DFT code, in a cell that a learned potential had quenched. A defect's structure is a minimum from a search about one site. It needn't be the lowest there, nor its charge the stable one. The cell has one defect for about 100 O, and a uniform background cancels any charge. Its O are matched to the perfect film's by the least movement, which also names any vacant site, and a distance from the defect is from the nearest of that site and its H. r²SCAN and LAK are meta-GGAs, and HSE06 is a screened hybrid. A shift is a core electron's binding energy, as XPS sees it, less its element's mean in the perfect cell. An initial-state shift has no hole, and is that of the depth of r²SCAN's 1s level, for the metals too. A shift with the hole comes from the cost in total energy of taking an electron from one atom's O 1s, In 3d, Ga 2p or Zn 2p shell and out of the cell, while the valence electrons relax, without spin, and the atoms and the other core electrons are held. That cost less the 1s level's depth is set against its mean over eight O, or two atoms of that metal, drawn at random from the perfect cell, and the difference is added to the initial-state shift. A defect's cell is aligned with the perfect one on the levels of the half of the atoms that lie furthest from the defect. The atoms described are any hydroxyl's O, the nearest metal to any H on metal and, where electrons are trapped, the nearby metal or pair of metals whose spheres gain most s electrons in r²SCAN. Beside an H, those must also match the metals that hold the electrons in our DFT code. If that leaves no O or no metal, the most changed one is added, which is that within 4 Å whose 1s level the defect moves most, up or down. In, Ga and Zn count as bonded to O within 2.65, 2.35 and 2.5 Å, and to H within 2.45, 2.2 and 2.25, and H to O within 1.3.", "film's_making": "The film is modelled by 8 cubic, periodic and stoichiometric cells of 168 atoms, with no surface and no hydrogen of their own. A learned potential cooled each from a melt, at 270 K/ps from 1,900 to 700 K, at no pressure. r²SCAN relaxed the cells to zero pressure, though a cube keeps a shear stress of about 1 GPa, and aged them: it put a vacancy (neutral, and +2) or a proton at each O, or a hydride beside each metal atom, relaxed, undid that and relaxed again, and kept any form that was over 0.04 eV lower with no O–O or metal–metal bond. A wider search can still find lower ones. A sputtered or ALD film isn't made so, and its structure may differ.", "known_errors": "An initial-state shift can have the wrong sign beside a defect: in our first 450 or so defects, r²SCAN's hole added 0.4 to 1.0 eV at a hydroxyl, and took 0.3 to 1.0 eV from a metal with trapped electrons, 0.2 ± 0.1 from a hydride's metal and 0.1 ± 0.2 from an O beside a vacancy. Beside a charged defect that was alone, with no free carriers, the shifts would be roughly 0.2 eV higher for each positive charge and lower for each negative one, which can be 100% of them, and that isn't added. The few drawn atoms leave the zero of the shifts with a hole unsure by about 0.04 eV, or 8% of a shift of 0.5 eV. In five defects' cells, a cutoff of 600 eV or four k-points moved r²SCAN's shifts by at most 0.01 eV, or 2% of their mean size. Between gases, such shifts were within about 5% of those of PySCF with all electrons, though each metal had only two or three gases. No larger cell was tried, and no second code has repeated a film.", "lab_check": "Against hydroxyls' measured O 1s shifts in eight crystalline hydroxides and oxyhydroxides, r²SCAN's were 14% (0.16 eV) off on average, mostly too small, which passes our bar of 25%. LAK's and HSE06's were 12% off. In amorphous InGaZnO₄, ZnGa₂O₄ and ZnAl₂O₄, seven separations of O 1s from a metal's line, less the same in that metal's own oxide, were 92% (0.23 eV) off in r²SCAN, which misses that bar, though the sources themselves scatter by 0.1 to 0.3 eV. The shifts of metal–metal bonds in GaSe and InSe had the right sign and were 33% too small, but are too few for a test. No shift at a vacancy or a hydride was checked.", "series": "XPS shifts: single H atoms in oxygen vacancies in amorphous InGaZnO₄ (cooled at 270 K/ps)", "cell": {"name": "cell 3, site 101", "atoms_with_no_defect": "In24 Ga24 Zn24 O96", "side_Å": 13.01, "film's_density_g/cm³": 5.75}, "charge": "−1", "hydrogen_is": "H on metal", "metals_about_the_vacant_site_in_the_perfect_film": "In2Ga", "atoms_within_4_Å_of_the_defect_or_described_below,_by_their_numbers_in_this_cell,_xyz_in_Å": "the vacant site: 0.46 -0.55 0.48; H 167: 0.00 0.00 0.00; Ga 46: -0.60 -0.96 1.56; O 113: 1.20 -0.65 2.13; In 19: 1.42 1.18 -0.18; O 124: -2.15 -1.31 0.58; O 98: -0.34 -2.88 1.56; In 9: 2.02 -2.60 1.40; O 112: 2.23 -2.54 -0.69; O 106: 0.96 2.27 1.59; O 116: 0.64 2.39 -1.72; O 160: -1.24 0.21 2.91; O 80: 3.28 0.33 -0.58; Ga 35: -0.22 1.81 2.94; Ga 34: -3.42 -0.69 -0.56; Ga 33: 1.99 0.07 3.67; O 102: -3.42 1.15 -1.01; Zn 56: -2.15 -3.28 0.66; Zn 48: 3.88 -1.52 -0.94; O 149: -3.05 -1.33 -2.20; In 12: 4.52 -1.80 2.75", "about_this_form": ["In r²SCAN this form's highest filled level lies over the conduction edge or within 0.3 eV of it, so in a larger cell the band may take its electrons.", "Its H is bonded as at charge +1, and metals nearby trap the two further electrons. Except in Ga-rich films with no In, such forms nearly always lie over their site's form at +1 in HSE06, even with the Fermi level at the conduction edge."], "atoms": [{"line": "O 1s of atom 80", "is": "the most changed O within 4 Å", "neighbours_(and_how_many_O_each_metal_has)": "Zn at 1.98 Å (4 O), Zn at 1.98 Å (5 O), In at 2.08 Å (4 O), Zn at 2.19 Å (4 O)", "from_the_defect_Å": 3.14, "in_the_perfect_film": "Zn at 1.91 Å (4 O), Zn at 1.92 Å (5 O), In at 2.03 Å (5 O)", "moved_from_there_Å": 0.38, "initial-state_shift_in_r²SCAN_eV": -0.22, "of_which_the_change_from_the_perfect_film_eV": 0.57, "shift_with_the_hole_eV": {"r²SCAN": -0.37, "LAK": -0.4, "HSE06": -0.41}}, {"line": "In 3d of atom 19", "is": "the nearest metal to an H on metal", "neighbours": "O at 2.08, 2.11, 2.13 and 2.48 Å; H at 1.85 Å; nearest metal Ga at 3.03 Å", "from_the_defect_Å": 1.85, "in_the_perfect_film": "O at 2.03, 2.09, 2.13, 2.13 and 2.42 Å; nearest metal Ga at 3.03 Å", "moved_from_there_Å": 0.07, "initial-state_shift_in_r²SCAN_eV": 0.13, "of_which_the_change_from_the_perfect_film_eV": 0.39, "shift_with_the_hole_eV": {"r²SCAN": -0.04, "LAK": -0.05, "HSE06": -0.05}}, {"line": "In 3d of atom 9", "is": "a metal with a share of the trapped electrons", "neighbours": "O at 2.10, 2.24, 2.26 and 2.38 Å; nearest metal In at 2.95 Å", "from_the_defect_Å": 2.73, "in_the_perfect_film": "O at 2.04, 2.08, 2.18, 2.19 and 2.24 Å; nearest metal Ga at 2.88 Å", "moved_from_there_Å": 0.7, "s_electrons_gained_in_r²SCAN": 0.18, "initial-state_shift_in_r²SCAN_eV": 0.21, "of_which_the_change_from_the_perfect_film_eV": -0.12, "shift_with_the_hole_eV": {"r²SCAN": -0.46, "LAK": -0.47, "HSE06": -0.54}}, {"line": "In 3d of atom 12", "is": "a metal with a share of the trapped electrons", "neighbours": "O at 2.17, 2.24, 2.26, 2.26 and 2.49 Å; nearest metal In at 2.95 Å", "from_the_defect_Å": 4.81, "in_the_perfect_film": "O at 2.12, 2.15, 2.26, 2.27, 2.27 and 2.35 Å; nearest metal In at 3.00 Å", "moved_from_there_Å": 0.38, "s_electrons_gained_in_r²SCAN": 0.07, "initial-state_shift_in_r²SCAN_eV": 0.43, "of_which_the_change_from_the_perfect_film_eV": -0.05, "shift_with_the_hole_eV": {"r²SCAN": -0.16, "LAK": -0.16, "HSE06": -0.24}}], "other_atoms_within_4_Å": {"columns": "the atom (and its neighbours), its distance from the defect in Å, its initial-state shift in r²SCAN, and the change in that from the perfect film, in eV", "rows": ["Ga 46 (4 O and 1 H, was 4 O) 1.57 0.33 0.02", "O 113 (InGa2) 1.80 -0.17 -0.26", "O 124 (Ga2Zn) 2.58 -0.19 -0.31", "O 98 (In2GaZn) 2.69 0.05 -0.38", "O 112 (InGaZn) 2.91 0.04 -0.15", "O 106 (InGa2) 2.93 0.02 -0.11", "O 116 (In2Zn) 3.01 -0.46 -0.08", "O 160 (Ga3) 3.06 0.43 -0.47", "Ga 35 (4 O) 3.46 0.51 -0.15", "Ga 34 (4 O) 3.54 -0.04 -0.31", "Ga 33 (4 O) 3.58 0.07 -0.18", "O 102 (InGa2) 3.75 0.78 -0.14", "Zn 56 (4 O) 3.78 0.24 -0.02", "Zn 48 (4 O) 3.82 -0.18 0.10", "O 149 (InGaZn) 3.99 -0.24 -0.07"]}, "initial-state_shifts_in_r²SCAN_of_the_cell's_95_O": {"mean_change_from_the_perfect_film_of_the_10_within_4_Å_eV": -0.14, "greatest_eV": {"here": 0.92, "at_the_same_sites_in_the_perfect_film": 1.0}, "number_over_+0.8_eV": {"here": 2, "at_the_same_sites_in_the_perfect_film": 6}}, "rough_addition_to_the_shifts_beside_the_defect_if_it_were_alone,_with_no_background_or_free_carriers,_as_a_point_charge_in_the_film's_calculated_static_permittivity_eV": -0.21, "mean_seconds_for_one_hole_on_16_vCPUs,_with_the_last_two_starting_from_r²SCAN's_orbitals": {"the start in PBEsol": 270, "r²SCAN": 432, "LAK": 541, "HSE06": 2877}, "run_times": ["r²SCAN ground state, with core levels and field gradients, in VASP, 2 runs (168 atoms): 584 to 626 s each on 16 vCPUs (AMD EPYC).", "single points with a core hole in r²SCAN, then LAK, then HSE06, in VASP, 4 runs (168 atoms): 3,379 to 4,652 s each on 16 vCPUs (AMD EPYC, Intel Xeon).", "LAK ground state, with core levels and field gradients, in VASP (168 atoms): 914 s on 16 vCPUs (AMD EPYC).", "HSE06 ground state, with core levels and field gradients, in VASP (168 atoms): 3,676 s on 16 vCPUs (AMD EPYC)."]}